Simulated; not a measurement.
{"defect": "N in place of O", "place": "0.8 Å into the amorphous Al₂SiO₅ from interface 1, the Ga face, (0001), of GaN under Al₂SiO₅", "stack": "Al₂SiO₅ on GaN(0001)", "series": ["N on the O site of amorphous Al₂SiO₅ in a stack of Al₂SiO₅ on GaN(0001), by its depth at interface 1, the Ga face, (0001), of GaN under Al₂SiO₅"], "model": "The clean cell has 275 atoms and is 11.5 × 11.5 Å in the plane. It repeats 13 Å of GaN and 11 Å of amorphous Al₂SiO₅, with no vacuum. The cell is a periodic stack of 13 Å of GaN(0001), at its own r²SCAN lattice in the plane, and 11 Å of amorphous Al₂SiO₅, of about 2.8 g/cm³. The channel's two faces have 14 Ga–O, 7 N–Al, 5 N–Si, 3 N–H and 1 Ga–H bonds. The film has just enough oxygen to close every shell. The learned potentials NEP89 and PET-MAD melted the film and cooled it over about 110 ps, with restraints that kept the faces' chosen bonds, the layers and a small dipole, and kept it from crystallising. It was chosen from several such quenches for a clean gap and a weak field in the channel, in r²SCAN. r²SCAN made and undid 12 defects in it, to let it settle, and relaxed its atoms and its period. A real interface has many local structures, and this is only one model.", "method": "Plane-wave PAW DFT in our DFT code, with waves that fade out about a cutoff of 510 eV and end at 561, the one k-point (¼, ¼, ¼) and 0.01 eV of Gaussian smearing. The meta-GGA r²SCAN and the screened hybrid HSE06 each relaxed all the atoms, at a fixed lattice. The learned potential PET-MAD, which knows no charge, relaxed 50 starts near this site and proposed 12 forms. Rough neutral single points, and then the relaxed states' orbitals, suggested which charges could be stable with the Fermi level between about -0.8 and 4.8 eV on HSE06's scale below. No charge past ±4 was tried, nor past ±2 in a cell that differs from the clean one only by an O atom or an added H. r²SCAN relaxed the likeliest forms, and some that were built by rule, with the charge +4, +3, +2, +1, 0 or −1. In each charge that it held, it also relaxed any new form among the lowest two that another learned potential found from those forms and 32 or more distortions. That search had two rounds, whose starts and forms are counted together, repeats included. The second had more and other distortions, and handed up to twice as many forms to r²SCAN. HSE06 relaxed the lowest of them and further starts, with the charge +3, +2, +1, 0 or −1. Each charge's lowest state was then solved again, in every functional, with a free spin and a search for lower electronic states. A charge counts only if it stays at the defect. Its periodic images are removed by this study's own solution of Komsa and Pasquarello's model, with a Gaussian charge and a fitted dipole between layers of calculated permittivity, lined up at the far atoms. As a check, HSE06 relaxed each state again in a cell of twice the area, without that search. A layer's band edges are calculated apart, in the same functional on a k-mesh, and lined up by the potential at its inner atoms. They are the bulk material's, and lack a thin layer's confinement, though a monolayer's are those of the lone sheet. A crystal's have r²SCAN's shift from spin–orbit coupling, which nothing else has, and a glass's lie in the tails of its bands. No energy has vibrations or temperature.", "known_errors": "Against 10 measured levels of dangling bonds at Si and SiC under SiO₂, HSE06 was 0.58 eV off on average (28% of the gap). That failed our check, as it did no better between like cases than predicting no change. On Si its +1/0 levels were on average 0.31 eV too low (28%), and its 0/−1 levels 0.13 eV too high (12%). On SiC those of a C adatom over a second-layer C, which may not be the measured centre, were 2.01 eV too high (62%). On the hollow site, which was tried afterwards, its +1/0 level was 0.43 eV too low (13%), and its 0/−1 level 0.92 eV too high (28%). Against 46 measured levels of main-group defects in bulk crystals, placed in the middle of such stacks' channels, HSE06 gave a value for 43, and was 0.13 eV off on average (7% of the gap). That missed our marks, but beat predicting no change between like cases. Against 24 measured levels of transition metals placed likewise, HSE06 was 0.18 eV off on average (13% of the gap). That passed our check. Against 9 measured levels in insulators, which are less surely assigned, HSE06 gave a value for 7, and was 0.54 eV off on average (8% of the insulator's calculated gap), mostly too low. That missed our marks, but beat predicting no change between like cases. Against 36 measured valence offsets at insulators, HSE06 was 0.73 eV off on average (36% of their size), mostly too low. That missed our marks, but beat predicting no change between like cases. HSE06's isotropic hyperfine couplings were a median of 22% from 9 measured ones. That missed our marks, but beat predicting no change between like cases. A 4×4 k-mesh moved r²SCAN's formation energies of seven defects by up to 0.03 eV (about 1%) in a stack on Si that is 12 Å wide, and a Si vacancy's by 0.18 eV (about 5%) in one of 11 Å. The search for forms had one round unless the method says two, and it can miss a lower one, above all in a glass. After one round, a harder search put some charge over 0.1 eV lower in r²SCAN in 18 of 70 random defects, by 0.55 eV on average (19% of those formation energies) and up to 1.3. After two, a third round did so in 8 of 50 others, by 0.47 eV on average (23% of those formation energies) and up to 1.0. A state with fewer than two unpaired electrons had our DFT code's light search for lower electronic states, and its standard one lowered none of 180 such states. In 139 defects, VASP's r²SCAN levels on the same structures differed by 0.02 eV on average (0.8% of the first layer's HSE06 gap).", "notes": ["A cell of twice the area moves HSE06's energy of charge +3 by +0.24 eV, +2 by +0.22 eV and +1 by +0.22 eV, so the values aren't converged to better than that.", "The defect may have further levels in its own layer's wider gap, since a charge whose orbital lies in the bands of GaN can't be kept on it here.", "A level within about 1 eV of an edge of amorphous Al₂SiO₅ may be that of a carrier which the glass traps by itself, beside the defect.", "At a level outside the gap of GaN, one of the two charges would in time give its carrier to those bands. It stays at the defect here, since this thin cell's gap is wider or its own atoms hold it."], "conventions": "Edges, levels and orbitals count from each functional's own valence edge of GaN, where that layer comes nearest to the defect. A formation energy has the Fermi level there, and exchanges atoms with N₂ molecules and O₂ molecules. Atoms keep their numbers in the clean stack. The near atoms' places count from the defect's centre, with z across the layers. Each is at its periodic image nearest that, so a bond may cross the cell's edge. An IAO charge is an atom's charge in our DFT code's intrinsic atomic orbitals. A distortion includes any shift of whole layers against each other, which so small a cell can exaggerate.", "the_site_in_the_clean_stack_in_HSE06": {"atoms": [{"atom": "O160", "bonds_angstrom": ["Al 1.781", "Ga 1.849", "Al 1.895"], "bond_angles_degrees": [112.8, 115.7, 131.2], "iao_charge": -0.84}]}, "band_edges_eV": {"HSE06": {"GaN": {"valence": 0.0, "conduction": 3.21}, "amorphous Al₂SiO₅": {"valence": -0.8, "conduction": 4.92}}, "HISS": {"GaN": {"valence": 0.0, "conduction": 4.06}, "amorphous Al₂SiO₅": {"valence": -1.04, "conduction": 5.72}}, "TASK": {"GaN": {"valence": 0.0, "conduction": 3.11}, "amorphous Al₂SiO₅": {"valence": -0.63, "conduction": 5.88}}, "r²SCAN": {"GaN": {"valence": 0.0, "conduction": 2.36}, "amorphous Al₂SiO₅": {"valence": -0.52, "conduction": 4.1}}, "G₀W₀ from HSE06, in the bulk crystal, on HSE06's scale, with no like correction to the defect's levels": {"known_error": "G₀W₀'s edges aren't shown to be better than the hybrids'. It has no vertex terms or vibrations, its gap of Si is 1.41 eV, or 26% over the 1.12 measured at room temperature, and a start from r²SCAN made seven crystals' gaps 6 to 15% narrower.", "GaN": {"valence": -0.8, "conduction": 3.11}}}, "lowest held charges as the Fermi level rises through the gap of GaN": {"HSE06": ["+2", "0", "−1"], "HISS": ["+3", "+2", "0", "−1"], "TASK": ["+2", "0", "−1"], "r²SCAN": ["+2", "0", "−1"]}, "charge_transition_levels": [{"charges": "+3/+2", "eV": {"HSE06": -0.22, "HISS": 0.08, "TASK": -0.69}, "against GaN": {"under the valence edge": ["HSE06", "TASK"], "in the gap": ["HISS"]}, "in_HSE06": {"both_charges_can_be_the_lowest": true, "mass_weighted_distortion_angstrom_root_u": 3.8, "note": "The two charges differ in their bonds, so the distortion and any relaxation energy include that rebonding, which may have a barrier.", "from the edges of GaN, eV": {"over_valence": -0.22, "under_conduction": 3.43}, "from the edges of amorphous Al₂SiO₅, eV": {"over_valence": 0.58, "under_conduction": 5.14}, "at the fixed atoms of charge +3": {"vertical_level_eV": 1.7, "relaxation_energy_eV": 1.92}, "eV in a cell of twice the area": -0.24}}, {"charges": "+2/+1", "eV": {"HSE06": 1.73, "HISS": 2.23, "TASK": 1.09, "r²SCAN": 1.1}, "against GaN": {"in the gap": ["HSE06", "HISS", "TASK", "r²SCAN"]}, "in_HSE06": {"both_charges_can_be_the_lowest": false, "mass_weighted_distortion_angstrom_root_u": 2.9, "from the edges of GaN, eV": {"over_valence": 1.73, "under_conduction": 1.48}, "from the edges of amorphous Al₂SiO₅, eV": {"over_valence": 2.53, "under_conduction": 3.19}, "at the fixed atoms of charge +2": {"vertical_level_eV": 3.11, "relaxation_energy_eV": 1.37}, "at the fixed atoms of charge +1": {"vertical_level_eV": 0.31, "relaxation_energy_eV": 1.42}, "eV in a cell of twice the area": 1.73}}, {"charges": "+2/0", "eV": {"HSE06": 1.26, "HISS": 1.57, "TASK": 0.61, "r²SCAN": 0.63}, "against GaN": {"in the gap": ["HSE06", "HISS", "TASK", "r²SCAN"]}, "in_HSE06": {"both_charges_can_be_the_lowest": true, "mass_weighted_distortion_angstrom_root_u": 11.5, "note": "The two charges differ in their bonds, so the distortion and any relaxation energy include that rebonding, which may have a barrier.", "from the edges of GaN, eV": {"over_valence": 1.26, "under_conduction": 1.95}, "from the edges of amorphous Al₂SiO₅, eV": {"over_valence": 2.05, "under_conduction": 3.66}, "eV in a cell of twice the area": 1.15}}, {"charges": "+1/0", "eV": {"HSE06": 0.78, "HISS": 0.92, "TASK": 0.12, "r²SCAN": 0.16}, "against GaN": {"in the gap": ["HSE06", "HISS", "TASK", "r²SCAN"]}, "in_HSE06": {"both_charges_can_be_the_lowest": false, "mass_weighted_distortion_angstrom_root_u": 11.3, "note": "The two charges differ in their bonds, so the distortion and any relaxation energy include that rebonding, which may have a barrier.", "from the edges of GaN, eV": {"over_valence": 0.78, "under_conduction": 2.43}, "from the edges of amorphous Al₂SiO₅, eV": {"over_valence": 1.58, "under_conduction": 4.14}, "eV in a cell of twice the area": 0.56}}, {"charges": "0/−1", "eV": {"HSE06": 2.15, "HISS": 2.65, "TASK": 1.67, "r²SCAN": 1.63}, "against GaN": {"in the gap": ["HSE06", "HISS", "TASK", "r²SCAN"]}, "in_HSE06": {"both_charges_can_be_the_lowest": true, "mass_weighted_distortion_angstrom_root_u": 5.7, "note": "The two charges differ in their bonds, so the distortion and any relaxation energy include that rebonding, which may have a barrier.", "from the edges of GaN, eV": {"over_valence": 2.15, "under_conduction": 1.06}, "from the edges of amorphous Al₂SiO₅, eV": {"over_valence": 2.94, "under_conduction": 2.77}, "at the fixed atoms of charge 0": {"vertical_level_eV": 3.25, "relaxation_energy_eV": 1.1}, "at the fixed atoms of charge −1": {"vertical_level_eV": 1.1, "relaxation_energy_eV": 1.05}, "eV in a cell of twice the area": 2.12}}], "U = E(q+1) + E(q−1) − 2E(q), in eV, by q": {"+2": {"HSE06": 1.95, "HISS": 2.15, "TASK": 1.77}, "+1": {"HSE06": -0.95, "HISS": -1.31, "TASK": -0.96, "r²SCAN": -0.93}, "0": {"HSE06": 1.36, "HISS": 1.73, "TASK": 1.55, "r²SCAN": 1.47}}, "charge_states": [{"charge": "+3", "formation_energy_eV": {"HSE06": 2.68, "HISS": 1.81}, "in_HSE06": {"net_spin_moment_mu_B": 2, "atoms": [{"atom": "N276", "bonds_angstrom": {"O161": 1.236, "Al212": 1.91}, "bond_angles_degrees": [100.8], "iao_charge": -0.13}, {"atom": "O161", "bonds_angstrom": {"N276": 1.236, "Ga146": 2.072}, "bond_angles_degrees": [115.2], "iao_charge": -0.15, "iao_charge_in_the_clean_stack": -0.86}, {"atom": "Al212", "bonds_angstrom": {"O249": 1.693, "O247": 1.739, "O164": 1.742, "N276": 1.91}, "bond_angles_degrees": [104.1, 106.6, 107.2, 108.5, 112.8, 117.0], "iao_charge": 1.34, "iao_charge_in_the_clean_stack": 1.32}, {"atom": "Al265", "bonds_angstrom": {"O244": 1.728, "O201": 1.735, "O245": 1.818, "O247": 1.835}, "bond_angles_degrees": [94.2, 108.1, 109.4, 109.6, 110.3, 123.7], "iao_charge": 1.4, "iao_charge_in_the_clean_stack": 1.38}], "new_bonds_angstrom": {"O161–N276": 1.24, "Al192–O214": 1.83, "Al212–N276": 1.91, "O245–Al265": 1.82}, "broken_bonds_angstrom": {"O161–Al212": 2.46, "O161–Al265": 3.19}, "largest_move_of_a_host_atom_angstrom": {"within 5 Å": 1.28, "beyond": 0.33}, "hirshfeld_spins": {"N276": 0.99, "O161": 0.67}, "hyperfine_couplings_MHz": [{"atom": "O161", "isotope": "O-17", "isotropic": -37.6, "principal_values": [-94.2, -44.3, 25.7]}, {"atom": "Al212", "isotope": "Al-27", "isotropic": 55.7, "principal_values": [48.8, 49.6, 68.7]}, {"atom": "Ga145", "isotope": "Ga-69", "isotropic": -45.1, "principal_values": [-51.0, -50.7, -33.6]}, {"atom": "N276", "isotope": "N-14", "isotropic": 24.9, "principal_values": [-6.4, 31.9, 49.1]}], "localised_orbitals": [{"eV": 1.12, "spin": "down", "filling": 0.0, "share_on_the_near_atoms": 0.94, "largest_shares": {"N276": 0.37, "O161": 0.33, "Ga145": 0.07}}, {"eV": 2.2, "spin": "down", "filling": 0.0, "share_on_the_near_atoms": 0.96, "largest_shares": {"N276": 0.54, "O161": 0.26}}], "included_correction_for_periodic_images_eV": 1.0, "near_atoms_angstrom": {"N276": [-0.47, 1.18, 0.02], "Ga145": [0.01, -0.04, -2.01], "Al212": [0.94, 1.81, 1.14], "O161": [-1.08, 2.23, -0.21], "O249": [1.25, 0.59, 2.27], "O197": [-0.49, -1.41, 2.28], "Al192": [-0.84, -2.61, 1.13], "N130": [1.35, -1.35, -2.27], "N127": [-1.77, -0.58, -2.34], "O164": [2.32, 1.89, 0.08], "O159": [0.63, -2.97, 0.18], "N131": [0.53, 1.72, -2.47], "O155": [-2.23, -2.19, 0.13], "O156": [-3.32, 0.32, 0.24], "O201": [-1.95, 1.8, 2.24], "Ga141": [-3.11, 0.68, -1.67], "Ga146": [-0.89, 2.97, -2.13], "O247": [0.53, 3.27, 1.99], "Al265": [-1.1, 3.19, 2.84], "O245": [-0.84, 3.01, 4.63], "O244": [-1.52, 4.82, 2.46]}}, "change of HSE06's formation energy in a cell of twice the area, eV": 0.24}, {"charge": "+2", "formation_energy_eV": {"HSE06": 2.46, "HISS": 1.9, "r²SCAN": 3.67}, "in_HSE06": {"net_spin_moment_mu_B": 1, "atoms": [{"atom": "N276", "bonds_angstrom": {"O161": 1.385, "Al212": 1.866, "Ga145": 1.963}, "bond_angles_degrees": [68.8, 113.2, 136.2], "iao_charge": -0.3}, {"atom": "O161", "bonds_angstrom": {"N276": 1.385, "Al212": 1.88, "Ga146": 1.957}, "bond_angles_degrees": [67.8, 116.6, 140.7], "iao_charge": -0.4, "iao_charge_in_the_clean_stack": -0.86}, {"atom": "Al265", "bonds_angstrom": {"O244": 1.731, "O201": 1.738, "O247": 1.809, "O245": 1.829}, "bond_angles_degrees": [96.2, 108.0, 108.4, 109.5, 110.3, 122.9], "iao_charge": 1.4, "iao_charge_in_the_clean_stack": 1.38}], "new_bonds_angstrom": {"Ga145–N276": 1.96, "O161–N276": 1.39, "Al192–O214": 1.84, "Al212–N276": 1.87, "O245–Al265": 1.83}, "broken_bonds_angstrom": {"O161–Al265": 3.24}, "largest_move_of_a_host_atom_angstrom": {"within 5 Å": 1.28, "beyond": 0.71}, "hirshfeld_spins": {"N276": 0.64, "O161": 0.22}, "hyperfine_couplings_MHz": [{"atom": "N276", "isotope": "N-14", "isotropic": 43.6, "principal_values": [5.0, 6.7, 119.1]}, {"atom": "O161", "isotope": "O-17", "isotropic": -34.2, "principal_values": [-115.6, 4.6, 8.4]}, {"atom": "Ga145", "isotope": "Ga-69", "isotropic": -44.7, "principal_values": [-51.4, -49.9, -33.0]}, {"atom": "Al212", "isotope": "Al-27", "isotropic": -20.7, "principal_values": [-23.7, -21.3, -17.1]}], "localised_orbitals": [{"eV": 2.6, "spin": "down", "filling": 0.0, "share_on_the_near_atoms": 0.96, "largest_shares": {"N276": 0.6, "O161": 0.2}}], "included_correction_for_periodic_images_eV": 0.4, "near_atoms_angstrom": {"N276": [-0.28, 0.81, -0.11], "Ga145": [-0.03, -0.02, -1.87], "Al212": [0.77, 1.81, 1.07], "O161": [-0.59, 2.16, -0.19], "O249": [1.19, 0.67, 2.3], "O197": [-0.47, -1.42, 2.28], "Al192": [-0.84, -2.6, 1.12], "N130": [1.32, -1.35, -2.27], "O164": [2.27, 1.92, 0.08], "N127": [-1.78, -0.61, -2.39], "O159": [0.63, -2.99, 0.18], "N131": [0.54, 1.69, -2.55], "O155": [-2.23, -2.18, 0.12], "O156": [-3.32, 0.32, 0.22], "O201": [-1.93, 1.83, 2.19], "Ga141": [-3.09, 0.65, -1.68], "Ga146": [-0.84, 2.9, -1.98], "O247": [0.54, 3.28, 2.05], "Al265": [-1.08, 3.2, 2.84], "O245": [-0.84, 3.01, 4.64], "O244": [-1.54, 4.83, 2.49]}}, "change of HSE06's formation energy in a cell of twice the area, eV": 0.22, "higher_forms_without_the_electronic_search": {"r²SCAN": [{"eV_higher": 1.35, "net_spin_moment_mu_B": 1, "new_bonds_angstrom": {"Ga145–N276": 2.09, "O161–N276": 1.4, "Al192–O214": 1.86, "Al212–N276": 1.86}, "broken_bonds_angstrom": {"O161–Al212": 2.49}}, {"eV_higher": 1.54, "net_spin_moment_mu_B": 1, "new_bonds_angstrom": {"N127–N276": 1.4, "Ga141–N276": 1.91, "Ga145–N276": 1.87, "Al192–O214": 1.86}, "broken_bonds_angstrom": {"N127–Ga141": 2.75}}, {"eV_higher": 1.89, "net_spin_moment_mu_B": 1, "new_bonds_angstrom": {"N127–N276": 1.44, "Ga145–N276": 1.85, "Al192–N276": 1.98}, "broken_bonds_angstrom": {"Ga112–N127": 2.85}}]}}, {"charge": "+1", "formation_energy_eV": {"HSE06": 4.19, "HISS": 4.13, "r²SCAN": 4.77}, "in_HSE06": {"net_spin_moment_mu_B": 0, "atoms": [{"atom": "N276", "bonds_angstrom": {"O161": 1.575, "Al212": 1.84, "Ga145": 1.905}, "bond_angles_degrees": [63.5, 109.2, 119.5], "iao_charge": -0.63}, {"atom": "O161", "bonds_angstrom": {"N276": 1.575, "Al212": 1.81, "Ga146": 1.847}, "bond_angles_degrees": [65.4, 112.6, 139.9], "iao_charge": -0.55, "iao_charge_in_the_clean_stack": -0.86}, {"atom": "Al265", "bonds_angstrom": {"O201": 1.724, "O244": 1.735, "O247": 1.792, "O245": 1.852}, "bond_angles_degrees": [98.3, 107.8, 107.9, 108.0, 111.2, 122.7], "iao_charge": 1.39, "iao_charge_in_the_clean_stack": 1.38}], "new_bonds_angstrom": {"Ga145–N276": 1.9, "O161–N276": 1.58, "Al192–O214": 1.85, "Al212–N276": 1.84, "O245–Al265": 1.85}, "broken_bonds_angstrom": {"O161–Al265": 3.12}, "largest_move_of_a_host_atom_angstrom": {"within 5 Å": 1.25, "beyond": 0.69}, "localised_orbitals": [{"eV": -0.06, "spin": "both", "filling": 1.0, "share_on_the_near_atoms": 0.87, "largest_shares": {"N276": 0.44, "O161": 0.12, "N127": 0.1}}, {"eV": 0.86, "spin": "both", "filling": 1.0, "share_on_the_near_atoms": 0.96, "largest_shares": {"N276": 0.59, "O161": 0.19}}], "included_correction_for_periodic_images_eV": 0.04, "near_atoms_angstrom": {"N276": [-0.54, 0.78, -0.05], "Ga145": [-0.02, 0.05, -1.72], "Al212": [0.68, 1.73, 0.95], "O161": [-0.61, 2.35, -0.17], "O249": [1.23, 0.64, 2.2], "O197": [-0.45, -1.46, 2.3], "N130": [1.32, -1.32, -2.26], "Al192": [-0.84, -2.61, 1.12], "O164": [2.25, 1.92, 0.05], "N127": [-1.76, -0.61, -2.39], "O159": [0.62, -3.01, 0.18], "N131": [0.55, 1.71, -2.56], "O155": [-2.24, -2.2, 0.13], "O156": [-3.43, 0.3, 0.24], "Ga141": [-3.02, 0.66, -1.63], "O201": [-1.98, 1.82, 2.26], "Ga146": [-0.81, 2.92, -1.91], "O247": [0.55, 3.21, 2.05], "Al265": [-1.07, 3.17, 2.81], "O245": [-0.84, 3.0, 4.64], "O244": [-1.54, 4.81, 2.48]}}, "change of HSE06's formation energy in a cell of twice the area, eV": 0.22, "higher_forms_without_the_electronic_search": {"r²SCAN": [{"eV_higher": 0.67, "net_spin_moment_mu_B": 0, "new_bonds_angstrom": {"Ga145–N276": 1.96, "O161–N276": 1.63, "Al192–O214": 1.87, "Al212–N276": 1.82}}, {"eV_higher": 0.88, "net_spin_moment_mu_B": 0, "new_bonds_angstrom": {"Ga145–N276": 1.97, "O157–Al265": 1.87, "O161–N276": 1.65, "Al192–O214": 1.88, "Al212–N276": 1.86}, "broken_bonds_angstrom": {"O247–Al265": 3.02}}, {"eV_higher": 1.0, "net_spin_moment_mu_B": 0, "new_bonds_angstrom": {"Ga145–N276": 1.86, "Al192–N276": 1.88, "Al212–N276": 1.95}}]}}, {"charge": "0", "formation_energy_eV": {"HSE06": 4.97, "HISS": 5.05, "r²SCAN": 4.93}, "in_HSE06": {"net_spin_moment_mu_B": 1, "atoms": [{"atom": "N276", "bonds_angstrom": {"Al192": 1.875, "Ga145": 1.88, "Al212": 1.954}, "bond_angles_degrees": [112.0, 115.2, 132.3], "iao_charge": -0.68}], "new_bonds_angstrom": {"Ga145–N276": 1.88, "Al192–N276": 1.87, "Al212–N276": 1.95}, "largest_move_of_a_host_atom_angstrom": {"within 5 Å": 0.11, "beyond": 0.03}, "hirshfeld_spins": {"N276": 0.77}, "hyperfine_couplings_MHz": [{"atom": "Ga145", "isotope": "Ga-69", "isotropic": -121.2, "principal_values": [-126.5, -121.8, -115.3]}, {"atom": "N276", "isotope": "N-14", "isotropic": 24.3, "principal_values": [-16.1, -15.6, 104.5]}, {"atom": "Al192", "isotope": "Al-27", "isotropic": -31.9, "principal_values": [-33.8, -32.6, -29.5]}, {"atom": "Al212", "isotope": "Al-27", "isotropic": -27.6, "principal_values": [-28.4, -28.1, -26.2]}], "localised_orbitals": [{"eV": 2.88, "spin": "down", "filling": 0.0, "share_on_the_near_atoms": 0.95, "largest_shares": {"N276": 0.72}}], "included_correction_for_periodic_images_eV": 0.0, "near_atoms_angstrom": {"N276": [0.0, 0.0, 0.0], "Al192": [-0.49, -1.65, 0.73], "Ga145": [0.05, -0.05, -1.88], "Al212": [0.67, 1.65, 0.81], "O249": [1.27, 0.66, 2.15], "O161": [-0.7, 2.6, -0.05], "O197": [-0.41, -1.47, 2.4], "O159": [0.78, -2.77, 0.12], "O164": [2.26, 1.87, -0.02], "O155": [-2.14, -2.05, 0.09], "N127": [-1.75, -0.57, -2.42], "N131": [0.52, 1.72, -2.51], "N130": [1.4, -1.35, -2.4], "O201": [-1.99, 1.76, 2.11], "O156": [-3.39, 0.32, 0.19], "Ga141": [-3.06, 0.67, -1.69], "Ga146": [-0.83, 2.94, -1.84]}}, "change of HSE06's formation energy in a cell of twice the area, eV": 0.0, "higher_forms_without_the_electronic_search": {"r²SCAN": [{"eV_higher": 0.44, "net_spin_moment_mu_B": 1, "new_bonds_angstrom": {"Ga145–N276": 1.88, "Al170–O244": 1.9, "O171–Al230": 2.15, "Al192–N276": 1.83, "Al206–O249": 1.87, "Al212–N276": 1.83, "Si215–O247": 1.73}, "broken_bonds_angstrom": {"Al170–O247": 3.49, "O171–Al174": 3.09, "O219–Al222": 2.61}}, {"eV_higher": 1.33, "net_spin_moment_mu_B": 1, "new_bonds_angstrom": {"Ga145–N276": 1.86, "Al192–O249": 2.13, "Al192–O270": 2.05, "Al192–N276": 1.88, "Al212–N276": 1.91}, "broken_bonds_angstrom": {"O155–Al192": 3.4}}]}}, {"charge": "−1", "formation_energy_eV": {"HSE06": 7.12, "HISS": 7.7, "r²SCAN": 6.57}, "in_HSE06": {"net_spin_moment_mu_B": 0, "atoms": [{"atom": "N276", "bonds_angstrom": {"Al192": 1.778, "Ga145": 1.809, "Al212": 1.829}, "bond_angles_degrees": [110.5, 113.8, 133.4], "iao_charge": -1.09}, {"atom": "Al174", "bonds_angstrom": {"O270": 1.66, "O266": 1.79, "O171": 1.908, "O250": 1.986}, "bond_angles_degrees": [83.1, 87.7, 108.0, 114.1, 120.6, 129.9], "iao_charge": 1.37, "iao_charge_in_the_clean_stack": 1.35}, {"atom": "O211", "bonds_angstrom": {"Si215": 1.626, "Al261": 1.755}, "bond_angles_degrees": [121.5], "iao_charge": -0.91, "iao_charge_in_the_clean_stack": -0.88}, {"atom": "O219", "bonds_angstrom": {"Al261": 1.695, "Al178": 1.796}, "bond_angles_degrees": [133.1], "iao_charge": -0.93, "iao_charge_in_the_clean_stack": -0.91}, {"atom": "Al222", "bonds_angstrom": {"O263": 1.779, "O248": 1.828, "O267": 1.836, "O216": 1.84}, "bond_angles_degrees": [91.8, 97.2, 99.2, 103.2, 116.2, 142.9], "iao_charge": 1.37, "iao_charge_in_the_clean_stack": 1.36}, {"atom": "Al246", "bonds_angstrom": {"O226": 1.736, "O218": 1.753, "O193": 1.801, "O203": 1.826}, "bond_angles_degrees": [95.5, 98.6, 102.2, 102.3, 108.6, 143.8], "iao_charge": 1.36, "iao_charge_in_the_clean_stack": 1.35}, {"atom": "O260", "bonds_angstrom": {"Si215": 1.599, "Al243": 1.782}, "bond_angles_degrees": [142.7], "iao_charge": -0.9, "iao_charge_in_the_clean_stack": -0.86}], "new_bonds_angstrom": {"Ga145–N276": 1.81, "Al192–N276": 1.78, "Al206–O249": 2.01, "Al212–N276": 1.83}, "broken_bonds_angstrom": {"Al174–O211": 2.53, "O219–Al222": 2.54, "Al246–O260": 2.54}, "largest_move_of_a_host_atom_angstrom": {"within 5 Å": 0.57, "beyond": 0.31}, "localised_orbitals": [{"eV": 0.19, "spin": "both", "filling": 1.0, "share_on_the_near_atoms": 0.59, "largest_shares": {"N276": 0.28, "N131": 0.07, "Ga145": 0.06, "N127": 0.05}}, {"eV": 1.58, "spin": "both", "filling": 1.0, "share_on_the_near_atoms": 0.96, "largest_shares": {"N276": 0.71}}], "included_correction_for_periodic_images_eV": 0.13, "near_atoms_angstrom": {"N276": [-0.04, 0.08, 0.01], "Al192": [-0.4, -1.52, 0.7], "Ga145": [0.02, 0.0, -1.79], "Al212": [0.68, 1.61, 0.71], "O249": [1.73, 0.67, 1.92], "O197": [-0.24, -1.46, 2.4], "O161": [-0.65, 2.78, -0.07], "O159": [0.78, -2.81, 0.12], "O155": [-2.09, -2.05, 0.1], "O164": [2.27, 2.01, -0.09], "N127": [-1.77, -0.57, -2.44], "N130": [1.38, -1.33, -2.41], "N131": [0.5, 1.74, -2.53], "O201": [-1.98, 1.79, 2.1], "O156": [-3.42, 0.32, 0.19], "Ga141": [-3.05, 0.68, -1.68], "Ga146": [-0.83, 2.97, -1.85], "O267": [-3.33, -0.6, 2.39], "Si215": [2.33, 1.06, 3.35], "O270": [2.23, -3.17, 2.75], "O193": [3.77, 1.64, 2.66], "O211": [2.59, -0.28, 4.23], "O248": [-2.1, -2.37, 4.1], "O260": [1.94, 2.33, 4.24], "O266": [0.32, -2.26, 4.86], "Al174": [1.96, -2.72, 4.32], "Al222": [-3.72, -1.53, 3.93], "O216": [-3.52, -0.01, 4.96], "Al243": [0.84, 2.86, 5.54], "Al246": [4.27, 3.08, 3.61], "Al178": [-4.79, 1.15, 4.26], "Al261": [4.09, -0.53, 5.1], "O250": [3.72, -2.43, 5.19], "O203": [5.31, 3.81, 2.3], "O219": [5.59, -0.27, 4.36], "O171": [1.86, -4.19, 5.54], "O263": [-4.77, -2.79, 4.6], "O226": [3.69, 4.37, 4.63], "O218": [5.47, 2.41, 4.71]}}, "change of HSE06's formation energy in a cell of twice the area, eV": -0.02}], "to_add_to_HSE06's_formation_energies_eV": {"with N from GaN that is in equilibrium with the element Ga": 1.12}, "agreement_of_the_functionals": {"formation_energies_of_one_sign": "5 of 5"}, "run_times": ["r²SCAN relaxation in our DFT code (275 atoms): 123 s on 16 vCPUs (AMD EPYC).", "search of the defect's forms with the learned potential PET-MAD, 2 runs (275 atoms): 191 to 351 s each on 16 vCPUs (AMD EPYC).", "r²SCAN single point with a search for lower states in our DFT code (275 atoms): 134 s on 16 vCPUs (AMD EPYC).", "r²SCAN rough single points on the proposed forms in our DFT code, 3 runs (275 atoms): 150 to 196 s each on 16 vCPUs (AMD EPYC 9755, Intel Xeon).", "r²SCAN relaxation in our DFT code, 39 runs (275 atoms): 12 to 35 s each on one H100.", "relaxations with a learned potential, and not DFT, 10 runs (275 atoms): 10 to 26 s each on one shared H100.", "r²SCAN single point with a search for lower states in our DFT code, 6 runs (275 atoms): 13 to 18 s each on one H100.", "HSE06 relaxation in our DFT code (275 atoms): 426 s on 16 vCPUs (AMD EPYC).", "HSE06 single point with a search for lower states in our DFT code (275 atoms): 43 s on one H200.", "HSE06 relaxation in our DFT code, 13 runs (275 to 550 atoms): 16 to 117 s each on one H100.", "HSE06 single point with a search for lower states in our DFT code, 11 runs (275 atoms): 41 to 94 s each on one H100.", "HISS single point with a search for lower states in our DFT code, 6 runs (275 atoms): 69 to 175 s each on one H100.", "TASK single point with a search for lower states in our DFT code, 5 runs (275 atoms): 14 to 36 s each on one H100.", "TASK single point with a search for lower states in our DFT code (275 atoms): 131 s on 16 vCPUs (AMD EPYC).", "HSE06 relaxation in our DFT code (550 atoms): 34 s on one H200."]}